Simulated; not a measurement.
{"formula": "Ba2ScO3F", "space_group": "I4mm", "property": "surface energy and band edges", "of": {"face": "(0 0 1)", "terminations": ["O, with Ba at 0.32 Å beneath it as cut", "F, with Ba at 0.39 Å beneath it as cut"]}, "method": {"name": "r²SCAN on a slab", "program": "dft"}, "notes": ["The cut breaks 5.8 Ba–F (2.66 Å) and 5.8 Ba–O (2.72 Å) bonds per nm², for the two new faces together.", "The slab's two sides differ, so its energy and stress are their means, and any pair of numbers is in the order of the terminations.", "The slab is bare and stoichiometric. A learned potential (PET-OMat) chose its cut.", "The remaining notes are on the crystal's structure and ground state.", "The gap in r²SCAN is typically 20 to 30% too narrow, by our tests."], "caution": "Some of these results are doubtful; see the notes after them.", "structure": {"cell": {"a": 4.148, "c": 13.523}, "sites": [["Ba", "2a", 0, 0, 0], ["Ba", "2a", 0, 0, 0.275], ["Sc", "2a", 0, 0, 0.6258], ["O", "2a", 0, 0, 0.4764], ["O", "4b", 0, 0.5, 0.1447], ["F", "2a", 0, 0, 0.8036]], "relaxed_in": "r²SCAN", "starting_structure": "a calculated one from the Materials Project", "slab": {"atoms": 21, "thickness_A": 20.3, "surface_cell": {"a": 4.15, "b": 4.15, "gamma": 90.0}}}, "values": {"mean_surface_energy_J_per_m2": null, "ionisation_energy_eV": null, "electron_affinity_eV": null}, "ground_state": {"method": "r²SCAN", "program": "dft", "energy_above_hull_meV_per_atom": 0, "magnetic_order": "none"}, "notes_on_the_results": {"notes": ["Those differ slightly, which adds to the error of any difference between the runs, and can by itself fail a check.", "As cut, the slab has an electric field inside, from a polar cut or from charge that passes between its sides, and it wasn't relaxed. Another termination of this face needn't have one. Such a field tilts a slab's levels, and makes its energy depend on its thickness. So its figures are unreliable, and none is given as a value."], "on_the_method": {"known_error": "None applies, since it gives no value."}}, "run_times": {"this_property": ["The learned potential PET-OMat, first guess at the structure, which DFT may not use (7 atoms): 10 s on 4 vCPUs (AMD EPYC).", "The learned potential PET-OMat, screening and relaxations of candidate slabs, 4 runs (at most 128 atoms): from 38 s (1 face) to 3.3 min (12 faces) on 16 vCPUs (AMD EPYC), summing to 6.5 min.", "r²SCAN single point (21 atoms, 25 k-points, cell with vacuum): 37 s on 4 vCPUs (AMD EPYC).", "r²SCAN single point (21 atoms, 196 k-points, cell with vacuum): 46 s on 16 vCPUs (AMD EPYC).", "r²SCAN single point, 7 runs: from 10 s (7 atoms, 140 k-points) to 87 s (7 atoms, 1,960 k-points) on 4 vCPUs (AMD EPYC), summing to 3.9 min.", "r²SCAN single point, 5 runs: from 24 s (42 atoms, 15 k-points, cell with vacuum) to 5.2 min (63 atoms, 56 k-points, cell with vacuum) on 16 vCPUs (AMD EPYC), summing to 8.2 min.", "r²SCAN relaxation in a fixed cell, 2 runs (8 k-points, cell with vacuum, 5 steps): 27 s (35 atoms) and 33 s (56 atoms) on 16 vCPUs (AMD EPYC).", "r²SCAN single point with band energies (56 atoms, 10 k-points, bands at 21 k-points, cell with vacuum): 63 s on 16 vCPUs (AMD EPYC).", "r²SCAN single point with band energies (7 atoms, 75 k-points, bands at 1 k-point): 7 s on 4 vCPUs (AMD EPYC).", "HSE06 single point with band energies (7 atoms, 75 k-points, bands at 2 k-points): 8 s on 16 vCPUs (AMD EPYC).", "HSE06 single point (35 atoms, 3 k-points, cell with vacuum): 35 s on 16 vCPUs (AMD EPYC).", "Together these used 5.2 vCPU-hours.", "These runs were for 4 cuts of its faces together."]}}